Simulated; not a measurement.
{"formula": "LiSr2TcH6", "space_group": "P-3m1", "property": "Bader charges", "method": {"name": "r²SCAN, with Bader's analysis of the density", "program": "our DFT code", "known_error": "In our tests on over 100 crystals, our DFT code's and VASP's mean charges of an element differed by 0.01 e in the median, and by about 0.3 e at most, in perchlorates, where our DFT code's match a calculation with all the electrons."}, "notes": ["A Bader charge is not an oxidation state: in a salt it's usually smaller, and in an alloy it also counts how the atoms share the space.", "Our own script averages the atoms' charges, and gives any maximum of the density on a bond between two like atoms of a non-metal or metalloid to those atoms.", "The remaining notes are on the crystal's structure and ground state.", "The gap in r²SCAN is typically 20 to 30% too narrow, by our tests."], "caution": "The crystal's structure or ground state is in some doubt; see the notes after the results.", "values": {"mean_charges_e": {"Li": 0.85, "Sr": 1.47, "Tc": 0.01, "H": -0.63}, "mean_basin_volumes_Å3": {"Li": 3.1, "Sr": 19.5, "Tc": 18.1, "H": 10.0}}, "structure": {"cell": {"a": 5.345, "c": 4.859}, "sites": [["Li", "1a", 0, 0, 0], ["Sr", "2d", "1/3", "2/3", 0.2805], ["Tc", "1b", 0, 0, 0.5], ["H", "6i", 0.1575, 0.8425, 0.7201]], "relaxed_in": "r²SCAN", "starting_structure": "a calculated one from the Alexandria database"}, "ground_state": {"method": "r²SCAN", "program": "our DFT code", "energy_above_hull_meV_per_atom": 36, "magnetic_order": "none"}, "notes_on_the_results": {"notes": ["The remaining notes are on the crystal's structure and ground state.", "The crystal lies 36 meV per atom above another structure of this formula, one from our own calculations in space group Fm-3m."]}, "run_times": {"this_property": ["Our DFT code, r²SCAN single point with Bader charges (10 atoms, 384 k-points): 17 s on 4 vCPUs (Intel Xeon)."]}}